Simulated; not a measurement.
{"formula": "Sc3NiPd2Al3", "space_group": "P-62m", "property": "plasma frequency and Fermi velocity", "method": {"name": "r²SCAN", "program": "The DFT code and BoltzTraP2 26.3.1", "known_error": "In our tests on 28 metals, its plasma frequencies missed the measured ones by 13% in the median and were mostly too high, most of all in the magnets Fe and FeSn, at 1.7 and 2.6 times the measured."}, "notes": ["BoltzTraP2 interpolated the bands from 294 irreducible k-points. The sums over the Fermi surface are at 300 K, without spin–orbit coupling. The plasma frequency is Drude's, unscreened. All electrons are taken to have one mean free path λ, which isn't calculated. Correlations that make electrons heavier are left out."], "values": {"plasma_frequency_eV": 4.35, "rms_fermi_velocity_1e5_m_per_s": 4.18, "resistivity_times_mean_free_path_1e-16_ohm_m2": 11.9, "lowest_plasma_frequency_eV": 3.63, "highest_plasma_frequency_eV": 5.52, "resistivity_times_mean_free_path_along_best_axis_1e-16_ohm_m2": 7.64, "resistivity_times_mean_free_path_along_worst_axis_1e-16_ohm_m2": 16.6}, "structure": {"cell": {"a": 6.997, "c": 3.588}, "sites": [["Sc", "3f", 0.4048, 0, 0], ["Ni", "1a", 0, 0, 0], ["Pd", "2d", "1/3", "2/3", 0.5], ["Al", "3g", 0.76, 0, 0.5]], "relaxed_in": "r²SCAN", "starting_structure": "a calculated one from the Open Quantum Materials Database"}, "ground_state": {"method": "r²SCAN", "program": "dft", "energy_above_hull_meV_per_atom": 0, "magnetic_order": "none"}, "notes_on_the_results": {"notes": ["The plasma frequency is 3.63 eV in the ab plane and 5.52 along c, with a root mean square of 4.35. On their own k-mesh, these sums have 0.70 states per eV and atom at the Fermi level.", "The resistivity times λ is 16.6 × 10⁻¹⁶ Ω m² in the ab plane and 7.64 along c, with a harmonic mean of 11.9."]}, "run_times": {"this_property": ["r²SCAN single point with band energies (9 atoms, 396 k-points, bands at 56 k-points): 19 s on 4 vCPUs (AMD EPYC).", "r²SCAN single point with band energies, 4 runs (9 atoms, 396 k-points): from 10 s (bands at 140 k-points) to 19 s (bands at 294 k-points) on 16 vCPUs (AMD EPYC), summing to 59 s.", "BoltzTraP2, band interpolation and Boltzmann transport, 3 runs (9 atoms, 6 bands): from 4 s (56 irreducible k-points) to 6 s (294 irreducible k-points) on 4 vCPUs (Intel Xeon), summing to 15 s.", "Together these used 18 vCPU-minutes."]}}